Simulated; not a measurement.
{"molecule": "Al(NMe3)", "what": "The cross section and rate for the ionisation of (trimethylamine)aluminium by electrons, with its polarisability, in the gas", "formula": "C3H9AlN", "ligands": {"NMe3": "trimethylamine"}, "about": "Each species is calculated as one molecule in vacuum, in its lowest form found. Molecules are chosen to fill series, and some have never been made.", "series": ["The ions of M(NMe3), in the gas", "The ions of AlL (L neutral), in the gas", "The ions of AlHₙ(NMe3), in the gas", "The ions of AlMeₙ(NMe3), in the gas", "The ions of AlClₙ(NMe3), in the gas"], "method": {"structure": "The lowest form found of the neutral, a doublet, from starts that the learned potential OrbMol-v2 proposed. It was relaxed in ωB97X-D3(BJ), in PySCF.", "cross_section": "The binary-encounter-Bethe (BEB) model of Kim and Rudd (Phys. Rev. A 50, 3954), a formula with no fitted constant, on the binding and kinetic energies of Hartree–Fock orbitals from PySCF 2.15.1. Those are in def2-TZVP. The level with the largest share (97%) of the orbital that ωB97X-D3(BJ)'s ion lacks is moved to ωB97M-V's vertical ionisation energy, as is any that lies above that, and the others keep Hartree–Fock's energies, which are often too deep. The rates depend strongly on those levels, so they're rougher than the peak. It's the total over all the ions that a collision gives, but leaves out excitation followed by autoionisation. Orbitals of like energies are listed together. Atoms beyond Ne have that basis uncontracted, and SBKJC core potentials, after Huo and Kim (Chem. Phys. Lett. 319, 576). Ionisation from those cores is left out.", "on_G₀W₀'s_levels": "The same sum, on ωB97X-D3(BJ)'s orbitals in that basis, with their binding energies from PySCF's G₀W₀ (density-fitted, by analytic continuation), and with no level moved. Each estimates a band of the photoelectron spectrum, without spin–orbit coupling, though beyond about 20 eV a real band often breaks up into satellites. Levels that DFT puts deeper than 40 eV only keep DFT's energies, and are marked so. A level's make-up is Löwdin's, in the free atoms' orbitals. Each spin has levels of its own, which only roughly stand for the ion's multiplets.", "dipole_and_polarisability": "ωB97M-V without its VV10 term, in PySCF, with all electrons in x2c-TZVPPall and diffuse functions. The polarisability is the electronic part alone, from the dipole in small static fields."}, "checks_against_measurements": ["On 13 measured peak cross sections of main-group molecules (etchants, CO2 and halides of Si, Ga, Ge and Sn), BEB on Hartree–Fock's levels is off by a mean of 1.54 Å² (20.6%), and it misses the limits that were set beforehand (20% in values, 50% in their differences, and 85% of those with the right sign). Its mean signed error is -9.8%, and its largest is 3.71 Å². Its differences between related molecules are 38% off, and 10 of the 11 that are clearly not zero have the right sign. On those 13, BEB on G₀W₀'s levels is off by 22.7%, and misses the limits too. On 7 more (alcohols, oxides of nitrogen and C2H2), which are too few to judge, the two are off by 12.5% and 20.6%, or 16.1% and 19.5% with a rough value for SiMe4.", "The rates, and the cross sections away from the peak, aren't checked.", "On 240 measured photoelectron bands up to 20 eV, of 50 small closed-shell molecules with no metal (matched in order), G₀W₀ is off by a mean of 0.24 eV (1.6%) and at most 1.0 eV, which passes the limit of 3% that was set beforehand. On 58 measured first bands of closed shells, many with heavy atoms, G₀W₀ is off by a mean of 0.15 eV (1.3%) and at most 0.5 eV, which passes the limit of 3% that was set beforehand. Radicals' aren't checked.", "On 16 measured polarisabilities (of hydrides, halides, three metallocenes and OsO4), ωB97M-V is off by a mean of 0.31 Å³ (3.6%), which passes the limit of 6% that was set beforehand, as do its trends. It had no case like this one, so this counts as unchecked."], "vertical_ionisation_energy_eV": {"ωB97M-V": 4.44, "PBE0-D3(BJ)": 4.79, "r²SCAN-D4": 4.87, "B2GP-PLYP-D3(BJ)": 4.59, "CCSD(T)": 4.7}, "Hartree–Fock_orbitals_[binding_eV,kinetic_eV,electrons]": [[4.9, 8.1, 1, "moved to the ionisation energy"], [7.6, 11.0, 1], [8.9, 15.5, 1], [12.4, 35.6, 1], [12.7, 31.9, 1], [14.7, 35.3, 4], [15.0, 29.7, 2], [15.9, 27.8, 4], [18.1, 31.2, 4], [19.0, 26.4, 2], [23.0, 38.2, 2], [26.8, 36.9, 4], [34.7, 46.5, 2], [306.9, 435.9, 6], [424.9, 601.9, 2]], "BEB_cross_section_Å²": {"8 eV": 3.23, "10 eV": 4.82, "12 eV": 6.06, "15 eV": 7.5, "20 eV": 10.1, "30 eV": 13.6, "50 eV": 15.8, "70 eV": 15.7, "100 eV": 14.5, "200 eV": 10.9, "500 eV": 6.16, "1000 eV": 3.68}, "its_peak": {"eV": 57, "Å²": 15.9}, "BEB_rate_coefficient_for_Maxwellian_electrons_m³_per_s": {"kT = 2 eV": {"value": 7.7e-15, "with_the_methods'_highest_and_lowest_ionisation_energies": [5.5e-15, 7.7e-15]}, "kT = 3 eV": {"value": 2.2e-14, "with_the_methods'_highest_and_lowest_ionisation_energies": [1.8e-14, 2.2e-14]}, "kT = 5 eV": {"value": 6.3e-14, "with_the_methods'_highest_and_lowest_ionisation_energies": [5.4e-14, 6.3e-14]}, "kT = 10 eV": {"value": 1.8e-13, "with_the_methods'_highest_and_lowest_ionisation_energies": [1.6e-13, 1.8e-13]}}, "on_G₀W₀'s_levels": {"G₀W₀_levels_[binding_eV,kinetic_eV,electrons,make-up]": [[4.8, 8.5, 1, "96% Al 3p"], [7.8, 14.8, 1, "73% Al 3s"], [8.6, 18.9, 1, "64% Al 3s"], [11.4, 33.6, 1, "43% N 2p, 23% H 1s"], [11.6, 29.8, 1, "36% N 2p, 28% Al 3s"], [13.8, 35.4, 4, "52% C 2p, 30% H 1s"], [14.1, 30.8, 2, "57% C 2p, 39% H 1s"], [15.0, 28.5, 4, "60% C 2p, 35% H 1s"], [16.9, 32.1, 4, "49% C 2p, 22% H 1s"], [17.4, 26.1, 2, "46% C 2p, 27% N 2p"], [20.7, 39.2, 2, "36% H 1s, 24% C 2s"], [23.8, 38.0, 4, "47% C 2s, 30% H 1s"], [29.7, 47.2, 2, "44% N 2s, 25% C 2s"], [280.8, 435.5, 6, "99% C 1s", "DFT's"], [393.7, 601.4, 2, "100% N 1s", "DFT's"]], "BEB_cross_section_Å²": {"8 eV": 2.41, "10 eV": 3.88, "12 eV": 5.09, "15 eV": 6.74, "20 eV": 9.84, "30 eV": 13.9, "50 eV": 16.5, "70 eV": 16.4, "100 eV": 15.3, "200 eV": 11.5, "500 eV": 6.52, "1000 eV": 3.9}, "its_peak": {"eV": 58, "Å²": 16.6}, "BEB_rate_coefficient_for_Maxwellian_electrons_m³_per_s": {"kT = 2 eV": 5.7e-15, "kT = 3 eV": 1.8e-14, "kT = 5 eV": 5.6e-14, "kT = 10 eV": 1.7e-13}, "agreement": "Its first level, at 4.80 eV, is 8% above ωB97M-V's vertical ionisation energy. Its peak is 5% above that on Hartree–Fock's levels, and its rate at kT = 3 eV is 20% below theirs."}, "in_ωB97M-V": {"dipole_moment_D": 4.93, "mean_polarisability_Å³": 19.9}, "atoms_in_ωB97X-D3(BJ)_Å": "Al 0.000 0.000 0.000; C 2.844 -0.556 -1.019; N 2.174 0.457 -0.193; C 2.373 1.802 -0.747; C 2.639 0.390 1.197; H 2.428 -0.530 -2.036; H 3.934 -0.372 -1.071; H 2.654 -1.552 -0.597; H 1.954 1.844 -1.763; H 1.839 2.533 -0.127; H 3.448 2.061 -0.791; H 2.437 -0.615 1.599; H 2.088 1.128 1.799; H 3.721 0.598 1.273", "run_times": ["ωB97X-D3(BJ) relaxations of a neutral species, with its vibrations, and its single points in four functionals and with spin–orbit coupling, and its ions at that structure, its Hartree–Fock orbitals and its dipole in small fields, in PySCF (14 atoms): 637 s on 4 vCPUs (Intel Xeon).", "ωB97X-D3(BJ) single points of a neutral and its cation, with the neutral's Hartree–Fock orbitals and G0W0 levels, in PySCF (14 atoms): 112 s on 4 vCPUs (Intel Xeon)."]}